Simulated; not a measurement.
{"property": "formation energy and charge levels of a defect in a 2D semiconductor or insulator", "host": "monolayer WSe₂ (2H)", "formula": "WSe2", "defect": "Cr on a site of W beside a vacancy on a site of Se", "symbol": "Cr_W–v_Se", "series": ["Atoms on a site of W, beside a vacancy on a site of Se, in monolayer WSe₂, with what is put in changing", "Monolayers with Cr on the site of a cation beside a vacancy on the site of an anion, with the host changing"], "method": "Plane-wave PAW DFT in our DFT code, on a free-standing monolayer that repeats only in its plane, with no symmetry and no vibrations. r²SCAN+rVV10 made 83 rough relaxations in a cell of 48 sites at one k-point, from different sites, remade bonds, random moves and net spins, and from the lowest neutral shapes among 120 relaxations in the learned potential PET-MAD and in another. r²SCAN+rVV10 relaxed the lowest few at each charge in the main cell of 108 sites at Γ, and HSE06, which has no dispersion here, relaxed the lowest few of those, and each charge's shape at the next. r²SCAN+rVV10 also tried HSE06's lowest. rev-vdW-DF2 relaxed only r²SCAN+rVV10's lowest, or failing that HSE06's. Each of these three functionals has its own lattice, which is held. Forces were brought under 0.025 eV/Å. The charges from −2 to +2 were tried. The screened hybrid is a single point on HSE06's structure. It is r²SCAN with a share of exact exchange that follows the sheet's calculated screening, from 6% at short range to 100% at long range. Spin–orbit coupling is only in the values that name it, which are single points with any moment along the normal. Each listed charge's lowest state in the main cell was tested by our DFT code's search for lower electronic states. A charged cell is corrected to a lone defect by our own form of the dielectric-slab correction (after Komsa and others, Phys. Rev. X 4, 031044), with r²SCAN+rVV10's static polarisabilities and the far atoms' potentials.", "lab_check_and_known_error": "This kind missed its lab check for levels, sites and ionisation energies, and passed it for the type of doping. The levels were measured by tunnelling in Mo and W dichalcogenides on substrates, while these sheets are free, and are themselves uncertain by 0.1 to 0.35 eV. With spin–orbit shifts added, HSE06's one-electron levels missed 21 measured depths by 0.30 eV on average (14% of the gap, against a mark of 10%), mostly by being shallower, and ordered 87% of clearly different pairs rightly. Its charge transition levels missed 12 by 0.29 eV (15%), the screened hybrid's by 0.27 (14%), and both ordered only 55% rightly. HSE06 had the measured type of doping in 24 of 26 cases, and the site, shape or spin in 10 of 14, some of them measured on thicker crystals, and two hosts' ionisation energies missed by 3% on average. Before doubtful measurements were set aside those were 25 of 29, 10 of 15 and, for three hosts, 6%. No formation energy was checked against a measurement. In r²SCAN+rVV10, and mostly in Mo and W dichalcogenides, a cell about twice as large moved formation energies and levels by 0.02 eV on average (under 1% of the mean energy or gap), though a shallow carrier's can move by 0.2. In that functional VASP repeated 49 formation energies to 0.02 eV on average (0.7% of their mean size), and 99 levels to under 0.01 eV (0.3% of the gap). In 59 cases from across this kind, a search with three times the starts found an HSE06 state that was over 0.1 eV lower (4% of a typical gap) at 10 of 195 charges, by up to 0.85 eV, though at none in a Mo or W dichalcogenide.", "definitions": "A defect counts as named while its guests stay near their sites and no other atom leaves its own by most of a bond. Other defects of the same atoms, such as swaps, weren't searched in full. Charge transition levels are thermodynamic, between the lowest shapes and spins found at each charge, and include the weakly screened energy of charging a sheet in vacuum. Of the band gaps, only the screened hybrid's and G₀W₀'s have that energy too, so a level just beyond another method's edge (a negative depth) can be inside a free sheet's gap. The screened hybrid's depths can be a few tenths of an eV too large, as its gap is mostly wider than G₀W₀'s and lacks spin–orbit coupling. A substrate or a dielectric would narrow the gap, and make donors and acceptors shallower. A carrier spreads over the cell if its mean weight on the outer half of the atoms is over 60% of that on all. A charge that is only such a carrier isn't counted, and a method that doesn't hold a charge has no value for its levels. A defect that is positive at mid-gap acts as a donor, and one that is negative as an acceptor, while a neutral one may still be a deep trap. There two charges are given where a level lies within 0.1 eV, and a neutral defect's spread carrier counts as given up. The screening length is 2π times the in-plane polarisability. One-electron levels are Kohn–Sham eigenvalues above that method's valence band, aligned by the far atoms with no charge correction. They're among the ten bands on either side of the last filled one, less those that spread over the cell. Without spin or spin–orbit coupling each holds two electrons. HSE06's solid reservoirs have r²SCAN+rVV10's cells, which are scaled to its own minimum unless they hold layers, chains or molecules. In a limit that is rich in one of the host's elements, the monolayer sets the other's, and no further compound is considered. A method in which the monolayer is unstable against its elements has no such limits. Heights count from the bent sheet, and nearest atoms are in Å from the defect's middle, with z along the normal. Moments are Hirshfeld's. A small v is a vacancy.", "notes": ["The functionals differ over magnetic metals, and HSE06 suits them least, so formation energies from metallic Cr are less sure, though the levels don't rest on that. In HSE06, r²SCAN+rVV10 and rev-vdW-DF2 that metal has 3.2, 2.4 and 0.7 μB, and a cohesion of 2.8, 3.7 and 4.3 eV an atom.", "Cr_W–v_Se(0) is counted, in r²SCAN+rVV10 and the runs that start from it, with a net spin of 0 μB.", "Cr_W–v_Se(0) has opposed moments in HSE06, which favours them, so it may be a broken-symmetry stand-in for the true spin state. Its largest moment is 2.9 μB there, and 2.1 in r²SCAN+rVV10.", "Cr_W–v_Se(0) ended with other moments in rev-vdW-DF2 than it started with.", "Cr_W–v_Se(-1) has opposed moments in HSE06, which favours them, so it may be a broken-symmetry stand-in for the true spin state. Its largest moment is 2.7 μB there, and 2.1 in r²SCAN+rVV10.", "Cr_W–v_Se(-1) ended with other moments in rev-vdW-DF2 than it started with.", "Cr_W–v_Se(-2) has opposed moments in HSE06, which favours them, so it may be a broken-symmetry stand-in for the true spin state. Its largest moment is 2.8 μB there, and 2.4 in r²SCAN+rVV10.", "In HSE06 the level to the charge +2 lies well inside the valence band, and isn't listed."], "host_values": {"lattice_constants_Å": {"HSE06": [3.287], "r²SCAN+rVV10": [3.299], "rev-vdW-DF2": [3.304]}, "bonds_in_HSE06_Å": {"W–Se": [2.52]}, "band_gap_eV": {"HSE06": 2.08, "screened hybrid": 2.58, "r²SCAN+rVV10": 1.7, "rev-vdW-DF2": 1.6, "r²SCAN+rVV10 with spin–orbit coupling": 1.41, "G₀W₀ from r²SCAN, on HSE06's structure": 2.35}, "valence_band_from_the_vacuum_eV": {"HSE06": -5.47, "screened hybrid": -5.77, "r²SCAN+rVV10": -5.34, "rev-vdW-DF2": -5.31, "r²SCAN+rVV10 with spin–orbit coupling": -5.09}, "static_screening_length_in_r²SCAN+rVV10_Å": 44.1, "formation_energy_eV_per_formula_unit": {"HSE06": -1.94, "r²SCAN+rVV10": -1.62, "rev-vdW-DF2": -1.48}}, "formation_energy_when_neutral_eV": {"caution": "Some of these results are doubtful; see the notes after them.", "from bcc Cr, bcc W and solid Se (P3_121)": {"HSE06": 3.73, "r²SCAN+rVV10": 3.37, "rev-vdW-DF2": 3.08}, "on the two limits": "They are lower bounds, since a guest's own compounds with the host's elements may form first, which can raise them by several eV.", "W-rich, with Cr from bcc Cr": {"HSE06": 2.76, "r²SCAN+rVV10": 2.56, "rev-vdW-DF2": 2.34}, "Se-rich, with Cr from bcc Cr": {"HSE06": 1.78, "r²SCAN+rVV10": 1.75, "rev-vdW-DF2": 1.6}, "notes_on_the_results": {"caution": ["At the charge 0, r²SCAN+rVV10 has another shape or spin than HSE06, and rev-vdW-DF2 starts from that."]}}, "energy_to_part_it_into_its_two_neutral_defects_eV": {"HSE06": 0.36, "r²SCAN+rVV10": 0.12, "rev-vdW-DF2": -0.05}, "charge_with_the_Fermi_level_at_mid_gap": {"HSE06": "0 or -1", "screened hybrid": "0 or -1", "r²SCAN+rVV10": "0 or -1", "rev-vdW-DF2": "0 or -1"}, "charges_stable_within_the_gap": {"HSE06": [0, -1], "screened hybrid": [1, 0, -1]}, "charge_transition_levels": [{"transition": "(+1/0)", "caution": "Some of these results are doubtful; see the notes after them.", "from_the_vacuum_eV": {"HSE06": -5.48, "screened hybrid": -5.52, "r²SCAN+rVV10": -5.5, "rev-vdW-DF2": -5.88}, "above_the_valence_band_eV": {"HSE06": -0.01, "screened hybrid": 0.25, "r²SCAN+rVV10": -0.16, "rev-vdW-DF2": -0.57}, "below_the_conduction_band_eV": {"HSE06": 2.08, "screened hybrid": 2.33, "r²SCAN+rVV10": 1.86, "rev-vdW-DF2": 2.17}, "notes_on_the_results": {"caution": ["At the charge 0, r²SCAN+rVV10 has another shape or spin than HSE06, and rev-vdW-DF2 starts from that."]}}, {"transition": "(0/-1)", "caution": "Some of these results are doubtful; see the notes after them.", "from_the_vacuum_eV": {"HSE06": -4.47, "screened hybrid": -4.54, "r²SCAN+rVV10": -4.55, "rev-vdW-DF2": -4.42, "r²SCAN+rVV10 with spin–orbit coupling": -4.53}, "above_the_valence_band_eV": {"HSE06": 1.0, "screened hybrid": 1.22, "r²SCAN+rVV10": 0.79, "rev-vdW-DF2": 0.89, "r²SCAN+rVV10 with spin–orbit coupling": 0.56}, "below_the_conduction_band_eV": {"HSE06": 1.08, "screened hybrid": 1.35, "r²SCAN+rVV10": 0.91, "rev-vdW-DF2": 0.71, "r²SCAN+rVV10 with spin–orbit coupling": 0.85}, "notes_on_the_results": {"caution": ["At the charge 0, r²SCAN+rVV10 has another shape or spin than HSE06, and rev-vdW-DF2 starts from that."]}}, {"transition": "(-1/-2)", "from_the_vacuum_eV": {"HSE06": -3.11, "screened hybrid": -3.07, "r²SCAN+rVV10": -3.04, "rev-vdW-DF2": -2.93, "r²SCAN+rVV10 with spin–orbit coupling": -3.04}, "above_the_valence_band_eV": {"HSE06": 2.37, "screened hybrid": 2.7, "r²SCAN+rVV10": 2.31, "rev-vdW-DF2": 2.38, "r²SCAN+rVV10 with spin–orbit coupling": 2.05}, "below_the_conduction_band_eV": {"HSE06": -0.29, "screened hybrid": -0.12, "r²SCAN+rVV10": -0.6, "rev-vdW-DF2": -0.78, "r²SCAN+rVV10 with spin–orbit coupling": -0.64}}], "agreement_of_the_methods": "HSE06, r²SCAN+rVV10 and rev-vdW-DF2 agree on the sign of the formation energy from the elements, and span 0.65 eV, or 17% of the largest. HSE06, screened hybrid, r²SCAN+rVV10 and rev-vdW-DF2 agree on its charge at mid-gap, though a level lies close to there. From the vacuum, the 4 functionals' (+1/0) levels span 0.40 eV, or 19% of HSE06's gap. From the vacuum, the 4 functionals' (0/-1) levels span 0.13 eV, or 6% of HSE06's gap. From the vacuum, the 4 functionals' (-1/-2) levels span 0.18 eV, or 9% of HSE06's gap.", "states": [{"charge": 1, "method": "HSE06", "net_spin_μB": 3, "structure": "One Cr lies 0.17 Å along the normal and 0.31 Å sideways from a site of W, with 5 Se at 2.41, 2.45 (×2), 2.47 and 2.49 Å and 4 W at 3.03, 3.07, 3.29 and 3.37 Å. A site of Se is empty, and around it W–W is 3.23 Å, against 3.29 Å in the perfect sheet. The two sites are 2.52 Å apart.", "largest_moments_μB": ["Cr 2.94", "W 0.55", "W -0.24", "W -0.12", "W -0.10", "W -0.10", "Se -0.06"], "Bader_charges_e": ["Cr +1.03"], "one_electron_levels_in_the_gap_eV": {"HSE06": ["0.96: up, empty, 57% on W, 34% on Se, 8% on Cr", "1.38: up, empty, 59% on W, 31% on Se, 10% on Cr", "1.62: up, empty, 51% on W, 30% on Se, 18% on Cr", "1.73: up, empty, 63% on W, 32% on Se, 5% on Cr", "0.58: down, empty, 63% on W, 33% on Se", "0.93: down, empty, 57% on W, 35% on Se, 8% on Cr", "1.75: down, empty, 71% on W, 26% on Se", "2.00: down, empty, 56% on W, 36% on Se, 8% on Cr"]}, "charge_correction_eV": 0.73, "nearest_atoms": ["Cr -0.01 -1.10 -0.23", "Se 0.02 1.02 -1.54", "Se 1.63 -1.69 1.52", "Se -1.60 -1.69 1.54", "Se -1.71 -1.81 -1.80", "Se 1.73 -1.81 -1.77", "W -1.60 2.17 -0.12", "W 1.63 2.20 -0.13", "W -1.63 -3.66 -0.06", "W 1.66 -3.67 -0.06", "Se 3.17 1.11 1.56", "Se -3.16 1.11 1.58", "Se 1.61 3.94 1.65", "Se -1.59 3.94 1.64", "W -3.29 -0.80 -0.08", "W 3.34 -0.83 -0.08", "Se 0.01 -4.63 -1.71"], "next_states_found": [{"higher_by_eV": {"HSE06": 0.06}, "net_spin_μB": 1, "structure": "One Cr lies 0.15 Å along the normal and 0.29 Å sideways from a site of W, with 5 Se at 2.43 (×2), 2.46 (×2) and 2.48 Å and 4 W at 3.07 (×2) and 3.33 (×2) Å. A site of Se is empty, and around it W–W is 3.35 Å, against 3.29 Å in the perfect sheet. The two sites are 2.52 Å apart. Its moments are opposed (a broken-symmetry state), so this isn't a true gap between multiplets."}, {"higher_by_eV": {"HSE06": 0.32}, "net_spin_μB": 5, "structure": "One Cr lies 0.17 Å along the normal and 0.36 Å sideways from a site of W, with 5 Se at 2.43 (×2), 2.46 (×2) and 2.52 Å and 4 W at 3.01 (×2) and 3.38 (×2) Å. A site of Se is empty, and around it W–W is 3.34 Å, against 3.29 Å in the perfect sheet. The two sites are 2.52 Å apart."}]}, {"charge": 0, "method": "HSE06", "net_spin_μB": 2, "structure": "One Cr lies 0.15 Å along the normal and 0.27 Å sideways from a site of W, with 5 Se at 2.43 (×2) and 2.46 (×3) Å and 6 W at 3.08 (×2), 3.31 (×2) and 3.58 (×2) Å. A site of Se is empty, and around it W–W is 3.23 Å, against 3.29 Å in the perfect sheet. The two sites are 2.52 Å apart.", "largest_moments_μB": ["Cr 2.87", "W -0.16", "W -0.16", "W -0.14", "W -0.14", "Se -0.08", "Se -0.08"], "Bader_charges_e": ["Cr +1.03"], "one_electron_levels_in_the_gap_eV": {"HSE06": ["1.22: up, empty, 57% on W, 35% on Se, 8% on Cr", "1.63: up, empty, 61% on W, 29% on Se, 10% on Cr", "1.87: up, empty, 66% on W, 30% on Se", "1.94: up, empty, 41% on W, 36% on Se, 23% on Cr", "0.17: down, filled, 65% on W, 32% on Se", "1.06: down, empty, 59% on W, 34% on Se, 7% on Cr", "1.86: down, empty, 75% on W, 22% on Se"], "r²SCAN+rVV10 with spin–orbit coupling": ["0.30: empty", "0.92: empty", "1.00: empty", "1.17: empty", "1.39 (×2): empty"]}, "nearest_atoms": ["Cr 0.00 -1.08 0.21", "Se 0.00 0.98 1.56", "Se -1.61 -1.70 -1.54", "Se 1.61 -1.70 -1.54", "Se 1.70 -1.82 1.78", "Se -1.70 -1.82 1.78", "W -1.62 2.11 0.12", "W 1.61 2.11 0.12", "W 1.66 -3.68 0.06", "W -1.66 -3.68 0.06", "Se 3.18 1.09 -1.59", "Se -3.18 1.10 -1.59", "Se -1.60 3.90 -1.63", "Se 1.60 3.90 -1.63", "W 3.30 -0.80 0.08", "W -3.30 -0.80 0.08", "Se 0.00 -4.63 1.69"], "next_states_found": [{"higher_by_eV": {"HSE06": 0.06}, "net_spin_μB": 0, "structure": "One Cr lies 0.13 Å along the normal and 0.09 Å sideways from a site of W, with 5 Se at 2.44 (×2) and 2.47 (×3) Å and 6 W at 3.21 (×2), 3.28 (×2) and 3.39 (×2) Å. A site of Se is empty, and around it W–W is 3.20 Å, against 3.29 Å in the perfect sheet. The two sites are 2.52 Å apart. Its moments are opposed (a broken-symmetry state), so this isn't a true gap between multiplets."}, {"higher_by_eV": {"HSE06": 0.39}, "net_spin_μB": 4, "structure": "One Cr lies 0.16 Å along the normal and 0.36 Å sideways from a site of W, with 5 Se at 2.41, 2.44 (×2) and 2.49 (×2) Å and 4 W at 2.99, 3.04, 3.29 and 3.43 Å. A site of Se is empty, and around it W–W is 3.29 Å, against 3.29 Å in the perfect sheet. The two sites are 2.52 Å apart."}]}, {"charge": -1, "method": "HSE06", "net_spin_μB": 1, "structure": "One Cr lies 0.14 Å along the normal and 0.09 Å sideways from a site of W, with 5 Se at 2.44 (×2) and 2.47 (×3) Å and 6 W at 3.21 (×2), 3.29 (×2) and 3.33 (×2) Å. A site of Se is empty, and around it W–W is 3.03 Å, against 3.29 Å in the perfect sheet. The two sites are 2.52 Å apart.", "largest_moments_μB": ["Cr 2.68", "W -0.24", "W -0.23", "W -0.17", "W -0.17", "W -0.15", "W -0.15"], "Bader_charges_e": ["Cr +1.03"], "one_electron_levels_in_the_gap_eV": {"HSE06": ["0.30: up, filled, 67% on W, 27% on Se, 5% on Cr", "1.58: up, empty, 54% on W, 35% on Se, 11% on Cr", "1.87: up, empty, 62% on W, 25% on Se, 13% on Cr", "0.27 (×2): down, filled, 58% on W, 32% on Se, 10% on Cr"], "r²SCAN+rVV10 with spin–orbit coupling": ["0.12: filled", "0.16: filled", "1.07: empty", "1.28: empty"]}, "charge_correction_eV": 0.76, "nearest_atoms": ["Cr 0.00 -1.00 -0.22", "Se 1.57 -1.77 1.53", "Se -1.57 -1.77 1.53", "Se 1.67 -1.88 -1.76", "Se -1.67 -1.88 -1.76", "Se 0.00 0.91 -1.78", "W -1.51 1.97 -0.13", "W 1.51 1.97 -0.13", "Se -3.14 1.02 1.57", "Se 3.14 1.02 1.57", "Se -1.57 3.78 1.61", "Se 1.57 3.78 1.61", "W 1.65 -3.75 -0.06", "W -1.65 -3.75 -0.06", "W 3.28 -0.89 -0.07", "W -3.28 -0.89 -0.07"], "next_states_found": [{"higher_by_eV": {"HSE06": 0.3}, "net_spin_μB": 3, "structure": "One Cr lies 0.15 Å along the normal and 0.30 Å sideways from a site of W, with 5 Se at 2.43 (×2) and 2.46 (×3) Å and 6 W at 3.06 (×2), 3.35 (×2) and 3.60 (×2) Å. A site of Se is empty, and around it W–W is 3.35 Å, against 3.29 Å in the perfect sheet. The two sites are 2.52 Å apart."}]}, {"charge": -2, "method": "HSE06", "net_spin_μB": 2, "structure": "One Cr lies 0.14 Å along the normal and 0.19 Å sideways from a site of W, with 5 Se at 2.44 (×2) and 2.47 (×3) Å and 6 W at 3.15 (×2), 3.32 (×2) and 3.42 (×2) Å. A site of Se is empty, and around it W–W is 3.12 Å, against 3.29 Å in the perfect sheet. The two sites are 2.52 Å apart.", "largest_moments_μB": ["Cr 2.78", "W -0.21", "W -0.21", "Se -0.13", "W -0.13", "W -0.13", "W 0.11"], "Bader_charges_e": ["Cr +1.06"], "one_electron_levels_in_the_gap_eV": {"HSE06": ["0.35: up, filled, 65% on W, 28% on Se, 7% on Cr", "1.08: up, filled, 56% on W, 35% on Se, 9% on Cr", "2.01: up, empty, 69% on W, 23% on Se, 8% on Cr", "0.26: down, filled, 65% on W, 30% on Se, 5% on Cr", "0.53: down, filled, 60% on W, 34% on Se, 6% on Cr", "0.64: down, filled, 56% on W, 34% on Se, 11% on Cr"], "r²SCAN+rVV10 with spin–orbit coupling": ["0.08: filled", "0.27: filled", "0.30: filled", "0.40: filled", "0.99: filled"]}, "charge_correction_eV": 3.02, "nearest_atoms": ["Cr 0.00 -1.04 -0.21", "Se -1.60 -1.73 1.54", "Se 1.60 -1.73 1.54", "Se 1.70 -1.84 -1.77", "Se -1.70 -1.84 -1.77", "Se 0.00 0.92 -1.73", "W -1.56 2.01 -0.13", "W 1.56 2.01 -0.13", "W 1.67 -3.70 -0.05", "W -1.68 -3.70 -0.05", "Se 3.16 1.06 1.57", "Se -3.16 1.06 1.58", "Se -1.58 3.82 1.61", "Se 1.58 3.82 1.61", "W 3.31 -0.83 -0.08", "W -3.31 -0.83 -0.08", "Se 0.00 -4.65 -1.68"], "next_states_found": [{"higher_by_eV": {"HSE06": 0.16}, "net_spin_μB": 2, "structure": "One Cr lies 0.12 Å along the normal and 0.14 Å sideways from a site of W, with 5 Se at 2.43, 2.48 (×2) and 2.50 (×2) Å and 6 W at 3.14 (×2), 3.27 (×2) and 3.46 (×2) Å. A site of Se is empty, and around it W–W is 3.00 Å, against 3.29 Å in the perfect sheet. The two sites are 2.52 Å apart. Its moments are opposed (a broken-symmetry state), so this isn't a true gap between multiplets."}, {"higher_by_eV": {"HSE06": 0.41}, "net_spin_μB": 4, "structure": "One Cr lies 0.15 Å along the normal and 0.36 Å sideways from a site of W, with 5 Se at 2.41, 2.44 (×2) and 2.46 (×2) Å and 5 W at 3.00, 3.06, 3.27, 3.46 and 3.60 Å. A site of Se is empty, and around it W–W is 3.53 Å, against 3.29 Å in the perfect sheet. The two sites are 2.52 Å apart."}]}], "lowest_neutral_shapes_of_the_search": [{"method": "r²SCAN+rVV10, roughly, in the small cell", "above_the_lowest_eV": 0.0, "net_spin_μB": 0, "structure": "One Cr lies 0.11 Å along the normal and 0.07 Å sideways from a site of W, with 5 Se at 2.43 (×2) and 2.46 (×3) Å and 6 W at 3.24 (×2), 3.29 (×2) and 3.35 (×2) Å. A site of Se is empty, and around it W–W is 3.20 Å, against 3.30 Å in the perfect sheet. The two sites are 2.53 Å apart."}, {"method": "r²SCAN+rVV10, roughly, in the small cell", "above_the_lowest_eV": 0.53, "net_spin_μB": 4, "structure": "One Cr lies 0.16 Å along the normal and 0.35 Å sideways from a site of W, with 5 Se at 2.39, 2.42, 2.45, 2.47 and 2.49 Å and 4 W at 2.99, 3.07, 3.24 and 3.48 Å. A site of Se is empty, and around it W–W is 3.34 Å, against 3.30 Å in the perfect sheet. The two sites are 2.53 Å apart."}], "run_times": ["r²SCAN+rVV10 single point in our DFT code (48 atoms): 18 s on 4 vCPUs (AMD EPYC).", "r²SCAN+rVV10 rough relaxations of the search, up to eight in turn, in our DFT code, 21 runs (47 atoms): 65 to 1,437 s each on 4 vCPUs (AMD EPYC, Intel Xeon).", "relaxations with a learned potential, and not DFT (47 atoms): 6 s on one shared H100.", "relaxations with the learned potential PET-MAD, and not DFT (47 atoms): 77 s on 16 vCPUs (AMD EPYC).", "r²SCAN+rVV10 single point in our DFT code, 7 runs (107 to 108 atoms): 36 to 146 s each on 16 vCPUs (AMD EPYC, Intel Xeon).", "r²SCAN+rVV10 relaxation in our DFT code, 14 runs (107 atoms): 95 to 332 s each on 16 vCPUs (AMD EPYC, Intel Xeon).", "HSE06 single point in our DFT code (108 atoms): 14 s on one H200.", "HSE06 relaxation in our DFT code, 14 runs (107 atoms): 12 to 30 s each on one H200.", "HSE06 relaxation in our DFT code (107 atoms): 472 s on 16 vCPUs (AMD EPYC).", "HSE06 search for a lower electronic state in our DFT code (107 atoms): 70 s on one H100.", "r²SCAN+rVV10 search for a lower electronic state in our DFT code, 5 runs (107 atoms): 216 to 1,077 s each on 16 vCPUs (AMD EPYC, Intel Xeon).", "screened hybrid single point in our DFT code (108 atoms): 24 s on one H100.", "screened hybrid single point with a search for a lower electronic state in our DFT code (107 atoms): 104 s on one H100.", "rev-vdW-DF2 single point in our DFT code (108 atoms): 27 s on 16 vCPUs (AMD EPYC).", "rev-vdW-DF2 relaxation with a search for a lower electronic state in our DFT code, 5 runs (107 atoms): 140 to 522 s each on 16 vCPUs (AMD EPYC, Intel Xeon).", "r²SCAN+rVV10 spin–orbit single point in our DFT code (108 atoms): 14 s on one H100.", "r²SCAN+rVV10 spin–orbit single point with a search for a lower electronic state in our DFT code (107 atoms): 54 s on one H100.", "HSE06 search for a lower electronic state in our DFT code, 4 runs (107 atoms): 44 to 56 s each on one H200.", "screened hybrid single point with a search for a lower electronic state in our DFT code, 4 runs (107 atoms): 97 to 116 s each on one H200.", "r²SCAN+rVV10 spin–orbit single point with a search for a lower electronic state in our DFT code, 4 runs (107 atoms): 29 to 41 s each on one H200."]}